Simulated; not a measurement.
{"material": "amorphous Sb₃₇Ge₂₇Te₃₆", "family": "selector and phase-change alloys", "design": {"base": "Te", "second": "Ge", "second_percent": 27, "third": "Sb", "third_percent": 37, "fourth": null, "fourth_percent": 0}, "nominal_atomic_percent": {"Ge": 27.0, "Sb": 37.0, "Te": 36.0}, "method": "One cell of this glass, which learned potentials quenched from the melt and DFT then relaxed. One cell's values scatter about the glass's. The melts were cooled under a load, which was chosen to bring six trial glasses near their measured densities. So fast a quench leaves more disorder than a real glass has, and the composition may really crystallise or unmix. VASP then calculated the cells in r²SCAN+rVV10 at one k-point, without spin. A learned potential proposes how the ions follow a strain or a field, and directions in which it slides are pinned. That can leave one cell's modulus a fifth too high. The moduli are Voigt's averages, an upper bound. Neighbours are counted within 0.4 Å of the sum of their covalent radii but not across four-membered rings, and their means are over the atoms. The mean bond length averages each kind of bond's median. The formation energy is from the elements' crystals and molecules, with no correction. The electrons' responses are plain r²SCAN's. The spectrum is of independent electrons on a finer mesh, with the empty bands raised by HSE06's shift. Tauc's line is fitted where α is 100,000 to 400,000 per cm. The index is at 1550 nm, from that spectrum alone. The index leaves out the defects' absorption, below the Tauc gap or under 0.25 eV in r²SCAN. A nearly gapless cell's index can be a fifth from the others'.", "check_against_measurements": {"summary": "Against measurements on chalcogenide films and glasses, this method's mean error, and its root-mean-square error in a change, were: density 3% low and 4% (32 cases, and 1 with no value); Young's modulus 14% low and 20% (32 cases); index 7% high and 11% (18 cases); dielectric constant κ 4% high and 24% (8 cases, and 2 with no value); Tauc gap 22% low and 29% (27 cases). Over amorphous materials of all sorts, they were 1% high and 2% for 50 bond lengths, and 1% high and 13% for 53 coordination numbers. Between like materials the Tauc gap did no better than predicting no change. There were too few cases to judge dielectric constant κ. No formation energy or thermal conductivity was compared.", "properties": {"density": {"bar": "met", "least_change_taken_as_resolved": "10%"}, "Young's modulus": {"bar": "missed, with an error in a change of 20%, against a bar of 13% and 44% for predicting no change", "least_change_taken_as_resolved": "22%"}, "refractive index": {"bar": "missed, with an error in a change of 11%, against a bar of 3.5% and 22% for predicting no change", "least_change_taken_as_resolved": "13%"}, "mean bond length": {"bar": "missed, with an error in a change of 2.7% among films, against a bar of 2% and 22% for predicting no change", "least_change_taken_as_resolved": "4%"}, "mean coordination number": {"bar": "missed, with an error in a change of 13% (15% among films), against a bar of 10% and 69% for predicting no change", "least_change_taken_as_resolved": "17%"}}, "failed": {"Tauc gap, between like materials": "an error in a change of 29%, against a bar of 9% and 24% for predicting no change"}}, "atoms_in_the_cell": {"Ge": 28, "Sb": 38, "Te": 37}, "density_g_per_cm3": 5.803, "youngs_modulus_gpa": 28.682, "mean_coordination": 3.107, "mean_bond_length_angstrom": 2.771, "formation_energy_ev_per_atom": 0.084, "refractive_index": 5.417, "tauc_gap_ev": 0.323, "bulk_modulus_gpa": 22.371, "shear_modulus_gpa": 11.149, "hse06_gap_between_levels_at_gamma_ev": 0.53, "failures": ["It gave no response to a field. Its gap in r²SCAN is under 0.25 eV, which is too narrow for a finite field."], "structure_from_the_learned_potential": {"cubic_cell_side_angstrom": 14.735, "positions_angstrom": {"Ge": [[2.177, 0.058, 7.107], [7.353, 3.339, 8.115], [6.501, 1.006, 7.822], [10.102, 0.154, 3.008], [0.441, 11.101, 12.447], [9.105, 5.503, 12.786], [9.674, 8.312, 6.233], [10.8, 2.497, 3.454], [6.226, 5.412, 0.689], [1.872, 14.378, 11.364], [13.23, 2.413, 2.878], [8.603, 11.544, 13.926], [10.837, 6.987, 4.574], [9.778, 3.973, 1.744], [14.637, 2.478, 13.134], [14.646, 11.245, 2.362], [1.58, 1.229, 4.913], [9.332, 10.345, 4.885], [7.635, 7.129, 6.881], [6.806, 13.834, 1.332], [3.639, 4.157, 8.081], [9.354, 6.231, 2.706], [1.942, 11.085, 8.433], [2.086, 3.71, 4.698], [1.51, 0.994, 9.326], [5.764, 4.675, 9.365], [1.766, 3.436, 9.557], [3.798, 3.284, 2.909]], "Sb": [[10.296, 3.214, 6.012], [7.739, 4.642, 5.832], [13.083, 10.235, 6.217], [3.439, 11.96, 0.055], [4.88, 9.415, 11.402], [0.697, 4.991, 13.511], [11.503, 9.391, 11.718], [5.452, 3.673, 11.844], [11.832, 12.752, 2.64], [9.495, 14.57, 11.742], [7.384, 11.197, 1.539], [14.014, 4.324, 9.056], [7.474, 3.0, 0.733], [6.921, 7.116, 9.489], [5.462, 13.072, 9.5], [7.085, 13.022, 12.281], [5.17, 14.281, 14.077], [0.749, 7.78, 4.069], [10.306, 10.173, 2.382], [12.665, 8.762, 3.735], [2.728, 5.905, 6.264], [11.504, 4.299, 14.419], [9.935, 11.326, 8.328], [9.68, 3.088, 9.401], [9.034, 0.307, 0.578], [13.646, 0.277, 9.105], [12.965, 10.374, 13.982], [1.666, 12.23, 4.225], [5.648, 14.539, 3.629], [11.395, 8.818, 8.149], [14.412, 7.892, 14.35], [6.847, 11.162, 5.362], [2.73, 4.929, 11.489], [1.423, 7.558, 10.426], [7.034, 7.508, 2.175], [10.22, 7.619, 0.56], [5.574, 8.551, 5.948], [12.661, 6.43, 1.415]], "Te": [[2.894, 0.832, 2.486], [1.52, 9.113, 1.718], [4.143, 11.754, 2.846], [14.152, 13.536, 11.794], [6.377, 2.708, 3.397], [4.976, 1.083, 10.118], [4.832, 6.931, 3.784], [13.49, 6.296, 11.876], [9.596, 6.247, 10.232], [13.913, 0.239, 4.15], [10.913, 12.862, 14.386], [12.856, 2.352, 11.212], [0.316, 4.323, 2.786], [9.3, 0.185, 8.961], [2.78, 8.381, 12.975], [6.425, 6.266, 12.945], [3.657, 4.853, 0.81], [14.53, 9.982, 9.987], [12.898, 1.673, 0.316], [4.038, 12.931, 6.93], [13.88, 2.4, 6.956], [8.55, 2.828, 12.062], [7.121, 10.546, 8.203], [4.379, 2.256, 6.428], [5.53, 9.836, 14.564], [2.013, 9.805, 5.686], [8.758, 9.367, 12.496], [0.351, 6.692, 7.552], [8.39, 14.445, 4.931], [11.158, 12.232, 5.505], [11.114, 12.076, 10.751], [0.116, 13.009, 7.234], [2.236, 1.309, 13.35], [12.195, 5.231, 5.868], [3.325, 11.993, 11.168], [0.656, 13.068, 0.61], [3.734, 8.481, 8.909]]}}, "structure_relaxed_by_dft": {"cubic_cell_side_angstrom": 14.823, "positions_angstrom": {"Ge": [[2.065, 14.738, 7.213], [7.406, 3.2, 8.088], [6.379, 0.928, 7.792], [10.209, 0.132, 3.174], [0.421, 11.579, 13.328], [9.131, 5.399, 12.759], [9.703, 8.325, 6.348], [10.909, 2.534, 3.434], [6.283, 5.358, 0.571], [1.659, 14.118, 11.318], [13.346, 2.464, 2.844], [8.531, 11.439, 13.905], [10.876, 7.126, 4.589], [9.812, 4.044, 1.747], [14.765, 2.582, 13.086], [14.619, 11.313, 2.434], [1.713, 1.16, 4.945], [9.223, 10.32, 4.968], [7.725, 7.015, 6.874], [6.928, 13.779, 1.411], [3.672, 4.105, 7.977], [9.448, 6.346, 2.697], [2.294, 11.372, 9.025], [2.02, 3.717, 4.634], [1.374, 0.93, 9.427], [5.805, 4.616, 9.283], [1.831, 3.369, 9.517], [3.796, 3.287, 2.836]], "Sb": [[10.465, 3.264, 6.006], [7.862, 4.558, 5.801], [13.036, 10.36, 6.279], [3.479, 12.134, 0.068], [5.036, 9.306, 11.469], [0.905, 5.07, 13.402], [12.04, 9.629, 11.743], [5.369, 3.633, 11.784], [12.077, 12.922, 3.183], [9.902, 14.64, 11.914], [7.339, 11.091, 1.512], [14.227, 4.425, 9.015], [7.525, 2.974, 0.729], [7.014, 7.031, 9.448], [5.865, 13.208, 9.575], [7.299, 13.283, 12.378], [5.332, 14.403, 14.245], [0.611, 7.845, 4.048], [10.215, 10.586, 2.439], [12.694, 8.953, 3.745], [2.773, 5.894, 6.192], [11.498, 4.367, 14.443], [9.902, 11.265, 8.67], [9.723, 2.978, 9.43], [9.209, 0.153, 0.689], [13.614, 0.554, 8.723], [12.994, 10.324, 14.354], [1.566, 12.243, 4.327], [5.723, 14.602, 3.67], [11.472, 8.843, 8.239], [14.517, 7.902, 14.479], [6.686, 10.998, 5.397], [2.832, 5.067, 11.278], [1.312, 7.876, 10.478], [7.109, 7.478, 2.053], [10.256, 8.03, 0.682], [5.562, 8.342, 5.924], [12.612, 6.487, 1.351]], "Te": [[3.03, 0.77, 2.441], [1.478, 9.235, 1.721], [4.068, 11.887, 2.918], [13.917, 13.717, 12.267], [6.397, 2.718, 3.343], [4.84, 1.037, 10.112], [4.856, 6.944, 3.608], [13.729, 6.378, 11.839], [9.611, 6.136, 10.194], [14.049, 0.331, 4.183], [10.769, 12.686, 14.687], [12.909, 2.413, 11.325], [0.286, 4.422, 2.755], [9.423, 0.04, 9.13], [2.834, 8.396, 12.993], [6.469, 6.218, 12.911], [3.713, 4.853, 0.707], [14.649, 10.293, 10.298], [12.966, 1.868, 0.254], [3.97, 12.889, 7.177], [14.048, 2.606, 6.774], [8.553, 2.703, 12.049], [7.121, 10.558, 8.223], [4.463, 2.206, 6.312], [5.3, 9.855, 14.638], [1.788, 9.81, 5.741], [9.026, 9.465, 12.284], [0.435, 6.684, 7.515], [8.441, 14.732, 5.109], [10.87, 12.259, 5.901], [11.75, 12.335, 10.748], [14.691, 13.192, 7.166], [2.036, 1.083, 13.284], [12.293, 5.373, 5.812], [3.86, 11.942, 11.331], [0.483, 13.266, 0.778], [3.655, 8.925, 8.899]]}}, "run_times": ["melt and quench on a learned NEP in LAMMPS, and an anneal on PET-MAD-S 1.6, 6 runs (97 to 103 atoms): 793 to 879 s each on 4 vCPUs (AMD EPYC).", "r²SCAN+rVV10 relaxation in VASP, 6 runs (97 to 103 atoms): 616 to 933 s each on 16 vCPUs (AMD EPYC, Intel Xeon).", "r²SCAN response to a field in VASP, with no result, 2 runs: 59 to 64 s each on 16 vCPUs (AMD EPYC).", "r²SCAN+rVV10 elastic constants in VASP, 6 runs (97 to 103 atoms): 690 to 1,100 s each on 16 vCPUs (AMD EPYC, Intel Xeon).", "HSE06 levels in VASP, 4 runs (97 to 103 atoms): 133 to 244 s each on 16 vCPUs (AMD EPYC, Intel Xeon).", "r²SCAN optical spectrum in VASP, 4 runs (97 to 103 atoms): 364 to 557 s each on 16 vCPUs (AMD EPYC).", "r²SCAN response to a field in VASP, 2 runs (97 to 103 atoms): 1,710 to 1,745 s each on 16 vCPUs (Intel Xeon).", "r²SCAN+rVV10 force constants in VASP, 2 runs (97 to 103 atoms): 494 to 683 s each on 16 vCPUs (AMD EPYC)."]}